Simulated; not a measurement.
{"step": "Pt(CH3)2(cod)* → Pt(cyclo[CH2CH2CHCHCH2CHCHCH])(CH3)2* + H*", "abbreviations": {"cod": "1,5-cyclooctadiene, C8H12"}, "face": "Pt(111)", "about": "Part of a network of reactions for the thermal atomic layer deposition of Pt on itself. The slab was cut from the crystal at rev-vdW-DF2's lattice (a = 3.954 Å), and is 6.8 Å thick, with its lowest 50% of atoms held. In rev-vdW-DF2's tests of this slab with Cl, CO and an adatom, a finer k-mesh than the energies' moved an energy of adsorption by up to 0.02 eV (1.5%), a wider cell (where the site was the same) by 0.03 eV (1.7%), and more held layers by 0.04 eV (2.7%), where the percentages are of those energies' mean size.", "method": "Plane-wave PAW DFT in our DFT code. rev-vdW-DF2 made the structures and vibrations, from starts that learned potentials proposed, and r²SCAN+rVV10, optB88-vdW and RPBE are single points on those structures. optB88-vdW is close kin to rev-vdW-DF2, so their agreement shows little, and RPBE has no dispersion, so it binds large fragments too weakly. A star marks what is adsorbed. Each fragment is alone in its cell on a clean face, where a film that grows is crowded and rough. Energies are electronic, with no zero-point energy unless they say so. The slab is Pt100, with its lowest 50 atoms held, in a cell of 1.69 nm² by 25 Å, with a dipole correction. Its k-mesh is 2×2 shifted for structures and 2×2 shifted for energies, which are extrapolated from a Gaussian smearing of 0.2 eV. Each energy had a search for lower electronic states. rev-vdW-DF2's also tested for a magnet, and the other methods have spin only where it found one. Wavenumbers are with the slab held still, so by the reduced mass the stretch of a bond to one of its atoms is too low, by up to about half where that atom is much the lighter. Reactants and products are each at their lowest found, and apart, from runs that aren't among those timed here. For a metal complex that any cycle doses, a whole silane, H2, O2, O3 and N2O, that is only among the forms in which it lands from the gas. Free molecules and solids were relaxed in rev-vdW-DF2 too, in cells and meshes of their own, and each method has one cutoff for them and the slab. Atoms count as bonded within 1.22 times the sum of their covalent radii plus 0.1 Å, and hollows of different stacking aren't told apart.", "search": "The learned potential PET-MAD began 18 scans and 40 guesses with the bonds half made, and refined the lowest, which it also tried at 24 other places. Another learned potential climbed from 32 copies of the lowest tops. DFT tried 4 of the lowest paths, and a lower one may exist. Moves between sites and conformers are taken to be faster than the step. One calculator jumped between all these structures, which is the likely cause of any warning on its trajectory's energy.", "known_errors": ["Against 15 barriers of small molecules on Ru, Rh, Ir and NiAl, derived from measurements (three are those of functionals that match molecular beams, one of them RPBE), the mean absolute error was 0.41 eV (46% of the mean size) in rev-vdW-DF2, 0.50 (55%) in r²SCAN+rVV10, 0.35 (39%) in optB88-vdW and 0.16 (18%) in RPBE. On average rev-vdW-DF2 put the 7 from the gas 0.56 eV (77%) too low, the 5 splittings on the surface 0.29 eV (31%) too low and the 3 recombinations 0.28 eV (22%) too high. In rev-vdW-DF2, 29 differences between them of over 0.2 eV (0.87 on average) were 58% off, and 86% had the right sign. So rev-vdW-DF2 missed our pass mark (0.2 eV and 25%, with differences under 50% off and 85% right in sign). RPBE met it. Trends between faces are barely tested. No measured case had a halogen, a precursor or a large ligand, or was on Mo or a silicide.", "In all 26 whole reactions that were checked against tabulated enthalpies (of metal halides, carbonyls and RuO₄), all four methods put the way from the gaseous precursor to the film too far uphill, by a mean 1.6 to 1.9 eV a molecule (47% to 57% of the mean size). Their spread doesn't show this error, and how it's shared among the steps is unknown.", "A random 162 steps were searched again on PET-MAD alone, about three times as hard and from another seed. In rev-vdW-DF2 its top was over 0.1 eV lower (about 14% of a typical barrier) in 24, and that much higher in 11. Only 10 of the lower ones were converged saddles that lead to the products, and those were at most 0.5 eV lower.", "As a test of the program alone, VASP made r²SCAN+rVV10 single points on the same structures for 1099 steps of smaller fragments without spin. Its barriers differed from our DFT code's by a mean 0.004 eV (0.6% of their mean size), and by at most 0.03."], "outcome": "The top is a saddle that was converged on DFT's forces, with a negative curvature along its mode. DFT relaxations from its two sides gave the structures before and after it. Those could stop at 0.05 eV/Å, so either may be a shelf and no true minimum.", "top_above_the_reactants_eV": {"rev-vdW-DF2": 0.51, "r²SCAN+rVV10": 0.5, "optB88-vdW": 0.49, "RPBE": 0.45, "range": "0.06 eV, 12% of their mean size (0.02 eV without RPBE)"}, "top_above_the_free_molecule_eV": {"rev-vdW-DF2": -1.59, "r²SCAN+rVV10": -2.17, "optB88-vdW": -1.7, "RPBE": 0.82, "range": "2.99 eV, 190% of their mean size (0.58 eV without RPBE)", "signs": "differ, but only by RPBE's"}, "reaction_energy_eV": {"rev-vdW-DF2": -0.47, "r²SCAN+rVV10": -0.65, "optB88-vdW": -0.33, "RPBE": -0.28, "range": "0.37 eV, 86% of their mean size (0.32 eV without RPBE)", "signs": "agree"}, "rates": {"about": "By transition-state theory, at kT/h over the highest in free energy of the top and the two sides, with no tunnelling, diffusion or count of equivalent paths. Where two fragments meet, a constant is per site, and is to be multiplied by both coverages. The adsorbate's atoms vibrate harmonically on a rigid slab, with imaginary modes and those under 50 cm⁻¹ raised to that, which understates the entropy of what is loosely bound.", "°C": [200, 300, 400], "forward": {"rev-vdW-DF2_zero_point_change_to_the_top_eV": -0.14, "rev-vdW-DF2_prefactor_over_the_top_at_300_°C_per_s": "4.7e+13", "log10_rate_constant_per_s": {"rev-vdW-DF2": [9.6, 10.4, 11.0], "r²SCAN+rVV10": [9.7, 10.4, 11.0], "optB88-vdW": [9.8, 10.6, 11.1], "RPBE": [10.2, 10.9, 11.4], "range": [0.6, 0.5, 0.4], "range_without_RPBE": [0.2, 0.2, 0.1]}}, "backward": {"rev-vdW-DF2_zero_point_change_to_the_top_eV": 0.03, "rev-vdW-DF2_prefactor_over_the_top_at_300_°C_per_s": "3.1e+13", "log10_rate_constant_per_s": {"rev-vdW-DF2": [2.6, 4.6, 6.0], "r²SCAN+rVV10": [0.7, 3.0, 4.7], "optB88-vdW": [4.3, 6.0, 7.2], "RPBE": [5.3, 6.8, 7.9], "range": [4.6, 3.8, 3.2], "range_without_RPBE": [3.6, 3.0, 2.5]}}, "from_the_gas": {"about": "Of an ideal gas that is trapped at every collision, and then either leaves or takes this step, on 15 sites a nm².", "collisions_per_site_and_s_at_10_Pa": [4400.0, 4000.0, 3700.0], "log10_chance_per_collision": {"rev-vdW-DF2": [0.0, 0.0, 0.0], "r²SCAN+rVV10": [0.0, 0.0, 0.0], "optB88-vdW": [0.0, 0.0, 0.0], "RPBE": [-12.8, -11.4, -10.3], "range": [12.8, 11.4, 10.3], "range_without_RPBE": [0.0, 0.0, 0.0]}}}, "in_rev-vdW-DF2": {"apart": {"Pt(CH3)2(cod)*": "Pt to 3 Pt; C to 1 Pt (×2)", "Pt(cyclo[CH2CH2CHCHCH2CHCHCH])(CH3)2*": "Pt to 3 Pt; C to 1 Pt (×4)", "H*": "H to 3 Pt"}, "along_the_path": {"before": {"eV_against_the_top_on_the_structures_mesh": -0.5, "parting_C17–H19_Å": 1.14, "bonded": "Pt to 3 Pt; C to 1 Pt (×2)"}, "top": {"eV_against_the_top_on_the_structures_mesh": 0.0, "parting_C17–H19_Å": 2.58, "bonded": "Pt to 3 Pt; C to 1 Pt (×2); H to 1 Pt"}, "after": {"eV_against_the_top_on_the_structures_mesh": -0.65, "parting_C17–H19_Å": 2.77, "bonded": "Pt to 3 Pt; C to 1 Pt (×3); H to 2 Pt"}}, "at_the_top": {"bonds_to_the_slab_Å": {"Pt1–Pt(s)": [2.68, 2.78, 2.8], "C10–Pt(s)": [2.14], "C12–Pt(s)": [2.13], "H19–Pt(s)": [1.57]}, "own_bonds_Å": {"Pt1–C2": 2.06, "Pt1–C6": 2.07, "C10–C12": 1.5, "C12–C14": 1.53, "C14–C17": 1.5, "C17–C20": 1.35, "Pt1–C22": 2.15, "C20–C22": 1.46, "C22–C24": 1.53, "C10–C27": 1.53, "C24–C27": 1.54}, "bader_charge_e": 0.44, "bader_charges_e": {"Pt1": 0.3, "C2": -0.07, "C6": -0.07, "C10": -0.05, "C12": -0.04, "C14": 0.05, "C17": -0.02, "C20": -0.03, "C22": -0.03, "C24": 0.05, "C27": 0.03}, "work_function_eV": {"clean": 5.94, "with_it": 4.83}, "d_band_centre_of_the_bonded_atoms_when_clean_eV": -2.17, "largest_move_of_a_slab_atom_Å": 0.22, "wavenumbers_cm-1": "221i 43 49 89 91 98 106 141 157 177 189 193 198 209 220 226 237 262 302 330 355 380 451 519 531 555 568 631 680 706 756 776 786 805 822 827 837 855 886 936 965 982 991 1003 1037 1056 1118 1146 1175 1190 1195 1220 1252 1264 1284 1294 1315 1334 1354 1355 1381 1388 1392 1393 1398 1408 1414 1434 1588 2154 2805 2859 2871 2916 2920 2927 2928 2954 2964 2972 2979 3014 3028 3032 3037 3038 3055", "structure_Å": "Pt1 0.00 0.00 2.25; C2 -1.79 0.00 3.27; H3 -2.39 0.82 2.85; H4 -1.64 0.14 4.35; H5 -2.27 -0.96 3.06; C6 0.35 1.75 3.30; H7 0.26 1.59 4.38; H8 -0.39 2.49 2.96; H9 1.36 2.08 3.03; C10 3.99 -1.52 2.23; H11 5.05 -1.49 2.51; C12 3.56 -2.96 2.19; H13 4.49 -3.55 2.19; C14 2.68 -3.63 3.26; H15 3.12 -3.35 4.23; H16 2.86 -4.71 3.15; C17 1.19 -3.44 3.32; H18 0.63 -4.37 3.18; H19 -0.59 -3.71 1.49; C20 0.46 -2.35 3.64; H21 -0.62 -2.51 3.71; C22 0.89 -0.98 3.94; H23 0.29 -0.59 4.78; C24 2.36 -0.63 4.16; H25 2.80 -1.39 4.83; H26 2.37 0.31 4.74; C27 3.25 -0.38 2.93; H28 4.03 0.35 3.21; H29 2.62 0.17 2.20; Pt(s) -1.36 -0.99 0.04; Pt(s) 0.05 1.47 0.00; Pt(s) 1.43 -0.98 0.05; Pt(s) 4.26 -1.01 0.17; Pt(s) 2.89 -3.39 0.22; Pt(s) 0.05 -3.43 0.08"}}, "notes": ["Whatever has over nine atoms other than H is in a wider cell than the rest. Each energy is taken against its own cell's clean slab.", "In RPBE the reactant lies above the free molecule at this structure, so that method's rates here mean little."], "doubts": ["Some of these results are doubtful; see the notes after them."], "notes_on_the_results": {"doubts": ["Pt(cyclo[CH2CH2CHCHCH2CHCHCH])(CH3)2* has a ring that lies on the slab, and holds its Pt by only one carbon, so it's well on the way to splitting.", "On PET-MAD the molecule broke as it landed in 38 of 112 tries, so it probably also has a faster way to split than this one."]}, "run_times": ["a search for a fragment's poses with the learned potential PET-MAD (129 atoms): 2,549 s on 16 vCPUs (AMD EPYC).", "a search for a step's saddles with the learned potential PET-MAD (129 atoms): 1,073 s on 16 vCPUs (AMD EPYC).", "rev-vdW-DF2 search for a saddle and its ends in our DFT code, with the learned potential PET-MAD choosing the steps, 2 runs (129 atoms): 1,221 to 4,244 s each on 16 vCPUs (AMD EPYC, Intel Xeon).", "rev-vdW-DF2 relaxation of a slab in our DFT code (100 atoms): 124 s on 16 vCPUs (Intel Xeon).", "rev-vdW-DF2 single point on a slab in our DFT code, with a search for lower electronic states, 3 runs (100 to 129 atoms): 39 to 894 s each on 16 vCPUs (AMD EPYC).", "r²SCAN+rVV10 single point on a slab in our DFT code, with a search for lower electronic states, 2 runs (100 to 129 atoms): 258 to 332 s each on 16 vCPUs (AMD EPYC).", "optB88-vdW single point on a slab in our DFT code, with a search for lower electronic states, 2 runs (100 to 129 atoms): 83 to 164 s each on 16 vCPUs (AMD EPYC, Intel Xeon).", "RPBE single point on a slab in our DFT code, with a search for lower electronic states, 2 runs (100 to 129 atoms): 127 to 174 s each on 16 vCPUs (AMD EPYC, Intel Xeon).", "searches for saddles and their ends with a learned potential, and not DFT (129 atoms): 14 s on one shared H100.", "rev-vdW-DF2 force constants of an adsorbate by finite differences in our DFT code, 5 runs (129 atoms): 1,530 to 2,070 s each on 16 vCPUs (AMD EPYC, Intel Xeon)."]}